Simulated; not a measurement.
{"formula": "TmCd", "space_group": "Pm-3m", "property": "stiffness", "units": {"bulk modulus": "GPa", "isotropic shear modulus": "GPa", "isotropic Young's modulus": "GPa", "elastic constant C₁₁": "GPa", "elastic constant C₁₂": "GPa", "elastic constant C₁₃": "GPa", "elastic constant C₃₃": "GPa", "elastic constant C₄₄": "GPa", "elastic constant C₆₆": "GPa"}, "notes": ["The starting structure is a measured one from the Crystallography Open Database, with 2 atoms in the primitive cell.", "Our PAW files hold the 4f electrons of Tm in the core, as those of a trivalent ion, so its 4f moments and levels are left out unless a method treats that shell by name.", "A method without structure_from relaxed the crystal itself. Its time sums all of its runs on this crystal, with any search of magnetic orders. A method with structure_from starts from that ground state, whose runs its time leaves out, and so does one with relaxed_again_from, which then relaxes the crystal by its own method. Runs on elements and free atoms, which many crystals share, are mostly left out too. Machines differ, so like runs' times can differ severalfold. K-points are counted before symmetry."], "notes_on_several_methods": [{"methods": ["B3LYP", "PBE0", "r²SCAN0", "r²SCANh"], "note": "With unscreened exchange a metal's shear constants may be further off."}, {"methods": ["B3LYP", "HSE06", "HSE06+D3", "HSEsol", "PBE0", "r²SCAN0", "r²SCANh"], "note": "Those differ slightly, which adds to the error of any difference between the runs, and can by itself fail a check."}], "caution": "Some of these results are doubtful; see the notes after them.", "calculated": {"the local density approximation": [{"method": "LDA", "program": "our DFT code", "structure_from": "LDA", "calculation": "small strains", "values": {"bulk modulus": 76.8, "isotropic shear modulus": 30.7, "isotropic Young's modulus": 81.3, "isotropic Poisson's ratio": 0.324, "elastic constant C₁₁": 95.8, "elastic constant C₁₂": 67.3, "elastic constant C₁₃": 67.3, "elastic constant C₃₃": 95.8, "elastic constant C₄₄": 51.1, "elastic constant C₆₆": 51.1}, "vCPU_hours": 0.062, "longest_run": "Our DFT code, LDA relaxation in a fixed cell for the elastic constants (2 atoms, 23×23×23 k-mesh, 1 step): 7 s on 16 vCPUs (Intel Xeon)"}], "GGAs": [{"method": "AM05", "program": "VASP 6.6.1", "structure_from": "AM05", "calculation": "small strains", "values": {"bulk modulus": 66.9, "isotropic shear modulus": 30.8, "isotropic Young's modulus": 80.1, "isotropic Poisson's ratio": 0.3, "elastic constant C₁₁": 86.3, "elastic constant C₁₂": 57.2, "elastic constant C₁₃": 57.2, "elastic constant C₃₃": 86.3, "elastic constant C₄₄": 50.7, "elastic constant C₆₆": 50.7}}, {"method": "BLYP", "program": "our DFT code", "structure_from": "BLYP", "calculation": "small strains", "values": {"bulk modulus": 54.5, "isotropic shear modulus": 23.0, "isotropic Young's modulus": 60.5, "isotropic Poisson's ratio": 0.315, "elastic constant C₁₁": 70.4, "elastic constant C₁₂": 46.6, "elastic constant C₁₃": 46.6, "elastic constant C₃₃": 70.4, "elastic constant C₄₄": 35.7, "elastic constant C₆₆": 35.7}, "vCPU_hours": 0.044, "longest_run": "Our DFT code, BLYP relaxation in a fixed cell for the elastic constants (2 atoms, 22×22×22 k-mesh, 1 step): 5 s on 16 vCPUs (AMD EPYC)"}, {"method": "PBE", "program": "our DFT code", "structure_from": "PBE", "calculation": "small strains", "values": {"bulk modulus": 60.9, "isotropic shear modulus": 28.3, "isotropic Young's modulus": 73.6, "isotropic Poisson's ratio": 0.298, "elastic constant C₁₁": 79.5, "elastic constant C₁₂": 51.5, "elastic constant C₁₃": 51.5, "elastic constant C₃₃": 79.5, "elastic constant C₄₄": 45.3, "elastic constant C₆₆": 45.3}, "vCPU_hours": 0.058, "longest_run": "Our DFT code, PBE relaxation in a fixed cell for the elastic constants (2 atoms, 22×22×22 k-mesh, 1 step): 8 s on 16 vCPUs (AMD EPYC)"}, {"method": "PBEsol", "program": "our DFT code", "structure_from": "PBEsol", "calculation": "small strains", "values": {"bulk modulus": 69.0, "isotropic shear modulus": 30.8, "isotropic Young's modulus": 80.5, "isotropic Poisson's ratio": 0.306, "elastic constant C₁₁": 88.9, "elastic constant C₁₂": 59.1, "elastic constant C₁₃": 59.1, "elastic constant C₃₃": 88.9, "elastic constant C₄₄": 50.0, "elastic constant C₆₆": 50.0}, "vCPU_hours": 0.067, "longest_run": "Our DFT code, PBEsol relaxation in a fixed cell for the elastic constants (2 atoms, 23×23×23 k-mesh, 1 step): 8 s on 16 vCPUs (Intel Xeon)"}, {"method": "revPBE", "program": "our DFT code", "structure_from": "revPBE", "calculation": "small strains", "values": {"bulk modulus": 56.2, "isotropic shear modulus": 27.3, "isotropic Young's modulus": 70.4, "isotropic Poisson's ratio": 0.291, "elastic constant C₁₁": 74.4, "elastic constant C₁₂": 47.2, "elastic constant C₁₃": 47.2, "elastic constant C₃₃": 74.4, "elastic constant C₄₄": 43.3, "elastic constant C₆₆": 43.3}, "vCPU_hours": 0.053, "longest_run": "Our DFT code, revPBE relaxation in a fixed cell for the elastic constants (2 atoms, 22×22×22 k-mesh, 1 step): 7 s on 16 vCPUs (Intel Xeon)"}, {"method": "RPBE", "program": "our DFT code", "structure_from": "RPBE", "calculation": "small strains", "values": {"bulk modulus": 54.6, "isotropic shear modulus": 26.8, "isotropic Young's modulus": 69.1, "isotropic Poisson's ratio": 0.289, "elastic constant C₁₁": 72.5, "elastic constant C₁₂": 45.7, "elastic constant C₁₃": 45.7, "elastic constant C₃₃": 72.5, "elastic constant C₄₄": 42.5, "elastic constant C₆₆": 42.5}, "vCPU_hours": 0.044, "longest_run": "Our DFT code, RPBE relaxation in a fixed cell for the elastic constants (2 atoms, 22×22×22 k-mesh, 1 step): 5 s on 16 vCPUs (AMD EPYC)"}], "GGAs with dispersion forces": [{"method": "BEEF-vdW", "program": "VASP 6.6.1", "structure_from": "BEEF-vdW", "calculation": "small strains", "values": {"bulk modulus": 59.0, "isotropic shear modulus": 27.2, "isotropic Young's modulus": 70.7, "isotropic Poisson's ratio": 0.3, "elastic constant C₁₁": 75.6, "elastic constant C₁₂": 50.7, "elastic constant C₁₃": 50.7, "elastic constant C₃₃": 75.6, "elastic constant C₄₄": 45.5, "elastic constant C₆₆": 45.5}}, {"method": "optB86b-vdW", "program": "VASP 6.6.1", "structure_from": "optB86b-vdW", "calculation": "small strains", "values": {"bulk modulus": 67.1, "isotropic shear modulus": 29.7, "isotropic Young's modulus": 77.7, "isotropic Poisson's ratio": 0.307, "elastic constant C₁₁": 86.0, "elastic constant C₁₂": 57.7, "elastic constant C₁₃": 57.7, "elastic constant C₃₃": 86.0, "elastic constant C₄₄": 48.6, "elastic constant C₆₆": 48.6}}, {"method": "optB88-vdW", "program": "VASP 6.6.1", "structure_from": "optB88-vdW", "calculation": "small strains", "values": {"bulk modulus": 65.1, "isotropic shear modulus": 27.8, "isotropic Young's modulus": 73.0, "isotropic Poisson's ratio": 0.313, "elastic constant C₁₁": 83.0, "elastic constant C₁₂": 56.1, "elastic constant C₁₃": 56.1, "elastic constant C₃₃": 83.0, "elastic constant C₄₄": 45.1, "elastic constant C₆₆": 45.1}}, {"method": "PBE+D3", "program": "our DFT code", "structure_from": "PBE+D3", "calculation": "small strains", "values": {"bulk modulus": 66.8, "isotropic shear modulus": 30.8, "isotropic Young's modulus": 80.1, "isotropic Poisson's ratio": 0.3, "elastic constant C₁₁": 86.1, "elastic constant C₁₂": 57.1, "elastic constant C₁₃": 57.1, "elastic constant C₃₃": 86.1, "elastic constant C₄₄": 50.8, "elastic constant C₆₆": 50.8}, "vCPU_hours": 0.049, "longest_run": "Our DFT code, PBE+D3 relaxation in a fixed cell for the elastic constants (2 atoms, 22×22×22 k-mesh, 1 step): 7 s on 16 vCPUs (Intel Xeon)"}, {"method": "rev-vdW-DF2", "program": "VASP 6.6.1", "structure_from": "rev-vdW-DF2", "calculation": "small strains", "values": {"bulk modulus": 66.1, "isotropic shear modulus": 29.2, "isotropic Young's modulus": 76.4, "isotropic Poisson's ratio": 0.307, "elastic constant C₁₁": 84.7, "elastic constant C₁₂": 56.8, "elastic constant C₁₃": 56.8, "elastic constant C₃₃": 84.7, "elastic constant C₄₄": 47.6, "elastic constant C₆₆": 47.6}}, {"method": "revPBE+D3", "program": "our DFT code", "structure_from": "revPBE+D3", "calculation": "small strains", "values": {"bulk modulus": 66.6, "isotropic shear modulus": 31.8, "isotropic Young's modulus": 82.4, "isotropic Poisson's ratio": 0.294, "elastic constant C₁₁": 86.0, "elastic constant C₁₂": 56.9, "elastic constant C₁₃": 56.9, "elastic constant C₃₃": 86.0, "elastic constant C₄₄": 53.5, "elastic constant C₆₆": 53.5}, "vCPU_hours": 0.053, "longest_run": "Our DFT code, revPBE+D3 relaxation in a fixed cell for the elastic constants (2 atoms, 22×22×22 k-mesh, 1 step): 7 s on 16 vCPUs (Intel Xeon)"}, {"method": "rVV10", "program": "VASP 6.6.1", "structure_from": "rVV10", "calculation": "small strains", "values": {"bulk modulus": 62.3, "isotropic shear modulus": 27.0, "isotropic Young's modulus": 70.8, "isotropic Poisson's ratio": 0.311, "elastic constant C₁₁": 79.2, "elastic constant C₁₂": 53.8, "elastic constant C₁₃": 53.8, "elastic constant C₃₃": 79.2, "elastic constant C₄₄": 44.4, "elastic constant C₆₆": 44.4}}, {"method": "vdW-DF-cx", "program": "VASP 6.6.1", "structure_from": "vdW-DF-cx", "calculation": "small strains", "values": {"bulk modulus": 69.0, "isotropic shear modulus": 30.8, "isotropic Young's modulus": 80.5, "isotropic Poisson's ratio": 0.306, "elastic constant C₁₁": 88.6, "elastic constant C₁₂": 59.3, "elastic constant C₁₃": 59.3, "elastic constant C₃₃": 88.6, "elastic constant C₄₄": 50.4, "elastic constant C₆₆": 50.4}}, {"method": "vdW-DF2", "program": "VASP 6.6.1", "structure_from": "vdW-DF2", "calculation": "small strains", "values": {"bulk modulus": 53.1, "isotropic shear modulus": 21.6, "isotropic Young's modulus": 57.0, "isotropic Poisson's ratio": 0.321, "elastic constant C₁₁": 67.0, "elastic constant C₁₂": 46.1, "elastic constant C₁₃": 46.1, "elastic constant C₃₃": 67.0, "elastic constant C₄₄": 34.9, "elastic constant C₆₆": 34.9}}, {"method": "vdW-DF3-opt2", "program": "VASP 6.6.1", "structure_from": "vdW-DF3-opt2", "calculation": "small strains", "values": {"bulk modulus": 66.9, "isotropic shear modulus": 29.4, "isotropic Young's modulus": 76.9, "isotropic Poisson's ratio": 0.308, "elastic constant C₁₁": 85.5, "elastic constant C₁₂": 57.5, "elastic constant C₁₃": 57.5, "elastic constant C₃₃": 85.5, "elastic constant C₄₄": 48.0, "elastic constant C₆₆": 48.0}}], "meta-GGAs": [{"method": "LAK", "program": "VASP 6.6.1", "structure_from": "LAK", "calculation": "small strains", "values": {"bulk modulus": 61.0, "isotropic shear modulus": 32.1, "isotropic Young's modulus": 81.9, "isotropic Poisson's ratio": 0.276, "elastic constant C₁₁": 82.6, "elastic constant C₁₂": 50.1, "elastic constant C₁₃": 50.1, "elastic constant C₃₃": 82.6, "elastic constant C₄₄": 50.5, "elastic constant C₆₆": 50.5}}, {"method": "MS2", "program": "VASP 6.6.1", "structure_from": "MS2", "calculation": "small strains", "values": {"bulk modulus": 68.7, "isotropic shear modulus": 31.3, "isotropic Young's modulus": 81.6, "isotropic Poisson's ratio": 0.302, "elastic constant C₁₁": 88.3, "elastic constant C₁₂": 59.0, "elastic constant C₁₃": 59.0, "elastic constant C₃₃": 88.3, "elastic constant C₄₄": 51.8, "elastic constant C₆₆": 51.8}}, {"method": "OFR2", "program": "VASP 6.6.1", "structure_from": "OFR2", "calculation": "small strains", "values": {"bulk modulus": 69.0, "isotropic shear modulus": 32.3, "isotropic Young's modulus": 83.8, "isotropic Poisson's ratio": 0.298, "elastic constant C₁₁": 90.5, "elastic constant C₁₂": 58.3, "elastic constant C₁₃": 58.3, "elastic constant C₃₃": 90.5, "elastic constant C₄₄": 51.3, "elastic constant C₆₆": 51.3}}, {"method": "revTPSS", "program": "VASP 6.6.1", "structure_from": "revTPSS", "calculation": "small strains", "values": {"bulk modulus": 68.6, "isotropic shear modulus": 32.4, "isotropic Young's modulus": 83.9, "isotropic Poisson's ratio": 0.296, "elastic constant C₁₁": 88.8, "elastic constant C₁₂": 58.6, "elastic constant C₁₃": 58.6, "elastic constant C₃₃": 88.8, "elastic constant C₄₄": 53.6, "elastic constant C₆₆": 53.6}}, {"method": "r²SCAN", "program": "our DFT code", "structure_from": "r²SCAN", "calculation": "small strains", "values": {"bulk modulus": 66.6, "isotropic shear modulus": 32.8, "isotropic Young's modulus": 84.4, "isotropic Poisson's ratio": 0.289, "elastic constant C₁₁": 88.7, "elastic constant C₁₂": 55.6, "elastic constant C₁₃": 55.6, "elastic constant C₃₃": 88.7, "elastic constant C₄₄": 51.6, "elastic constant C₆₆": 51.6}, "vCPU_hours": 0.19, "longest_run": "Our DFT code, r²SCAN relaxation in a fixed cell for the elastic constants (2 atoms, 22×22×22 k-mesh, 1 step): 25 s on 16 vCPUs (AMD EPYC)"}, {"method": "r²SCAN", "program": "VASP 6.6.1", "structure_from": "r²SCAN", "calculation": "small strains", "values": {"bulk modulus": 67.3, "isotropic shear modulus": 32.9, "isotropic Young's modulus": 84.9, "isotropic Poisson's ratio": 0.29, "elastic constant C₁₁": 89.3, "elastic constant C₁₂": 56.3, "elastic constant C₁₃": 56.3, "elastic constant C₃₃": 89.3, "elastic constant C₄₄": 52.1, "elastic constant C₆₆": 52.1}}, {"method": "r²SCAN+D3", "program": "our DFT code", "structure_from": "r²SCAN+D3", "calculation": "small strains", "values": {"bulk modulus": 69.7, "isotropic shear modulus": 34.2, "isotropic Young's modulus": 88.1, "isotropic Poisson's ratio": 0.289, "elastic constant C₁₁": 92.3, "elastic constant C₁₂": 58.4, "elastic constant C₁₃": 58.4, "elastic constant C₃₃": 92.3, "elastic constant C₄₄": 54.4, "elastic constant C₆₆": 54.4}, "vCPU_hours": 0.14, "longest_run": "Our DFT code, r²SCAN+D3 relaxation in a fixed cell for the elastic constants (2 atoms, 22×22×22 k-mesh, 1 step): 17 s on 16 vCPUs (AMD EPYC)"}, {"method": "r²SCAN+D4", "program": "our DFT code", "structure_from": "r²SCAN+D4", "calculation": "small strains", "values": {"bulk modulus": 68.1, "isotropic shear modulus": 33.4, "isotropic Young's modulus": 86.2, "isotropic Poisson's ratio": 0.289, "elastic constant C₁₁": 90.5, "elastic constant C₁₂": 56.9, "elastic constant C₁₃": 56.9, "elastic constant C₃₃": 90.5, "elastic constant C₄₄": 52.9, "elastic constant C₆₆": 52.9}, "vCPU_hours": 0.19, "longest_run": "Our DFT code, r²SCAN+D4 relaxation in a fixed cell for the elastic constants (2 atoms, 22×22×22 k-mesh, 1 step): 19 s on 16 vCPUs (AMD EPYC)"}, {"method": "r²SCAN+rVV10", "program": "our DFT code", "structure_from": "r²SCAN+rVV10", "calculation": "small strains", "values": {"bulk modulus": 69.6, "isotropic shear modulus": 34.0, "isotropic Young's modulus": 87.6, "isotropic Poisson's ratio": 0.29, "elastic constant C₁₁": 92.1, "elastic constant C₁₂": 58.4, "elastic constant C₁₃": 58.4, "elastic constant C₃₃": 92.1, "elastic constant C₄₄": 54.0, "elastic constant C₆₆": 54.0}, "vCPU_hours": 0.089, "longest_run": "Our DFT code, r²SCAN+rVV10 relaxation in a fixed cell for the elastic constants (2 atoms, 22×22×22 k-mesh, 1 step): 10 s on 16 vCPUs (AMD EPYC)"}, {"method": "SCAN", "program": "VASP 6.6.1", "structure_from": "SCAN", "calculation": "small strains", "values": {"bulk modulus": 69.4, "isotropic shear modulus": 32.9, "isotropic Young's modulus": 85.3, "isotropic Poisson's ratio": 0.295, "elastic constant C₁₁": 91.4, "elastic constant C₁₂": 58.4, "elastic constant C₁₃": 58.4, "elastic constant C₃₃": 91.4, "elastic constant C₄₄": 52.2, "elastic constant C₆₆": 52.2}}], "hybrid functionals": [{"method": "B3LYP", "program": "our DFT code", "structure_from": "B3LYP", "calculation": "small strains in a hybrid", "notes": ["Our DFT code strained the relaxed crystal in B3LYP. Its stresses are corrected for a coarse k-mesh by runs of r²SCAN."], "caution": "Some of these results are doubtful; see the notes after them.", "values": {"bulk modulus": 59.7, "isotropic shear modulus": 30.1, "isotropic Young's modulus": 77.3, "isotropic Poisson's ratio": 0.284, "elastic constant C₁₁": 81.0, "elastic constant C₁₂": 49.0, "elastic constant C₁₃": 49.0, "elastic constant C₃₃": 81.0, "elastic constant C₄₄": 45.8, "elastic constant C₆₆": 45.8}, "vCPU_hours": 2.1, "longest_run": "Our DFT code, B3LYP single point for the elastic constants (2 atoms, 1,372 k-points): 3.8 min on 16 vCPUs (Intel Xeon)", "notes_on_the_results": {"notes": ["With 1,372 k-points on the coarse mesh in place of 864, the bulk and shear moduli are 59.6 and 30.2 GPa, and single strains' stiffnesses move by up to 3%."]}}, {"method": "HSE06", "program": "our DFT code", "structure_from": "HSE06", "calculation": "small strains in HSE06", "notes": ["Our DFT code strained the relaxed crystal in HSE06. Its stresses are corrected for a coarse k-mesh by runs of r²SCAN."], "caution": "Some of these results are doubtful; see the notes after them.", "values": {"bulk modulus": 62.8, "isotropic shear modulus": 34.0, "isotropic Young's modulus": 86.5, "isotropic Poisson's ratio": 0.27, "elastic constant C₁₁": 85.9, "elastic constant C₁₂": 51.2, "elastic constant C₁₃": 51.2, "elastic constant C₃₃": 85.9, "elastic constant C₄₄": 53.3, "elastic constant C₆₆": 53.3}, "vCPU_hours": 2.3, "longest_run": "Our DFT code, HSE06 single point for the elastic constants (2 atoms, 1,372 k-points): 3.6 min on 16 vCPUs (Intel Xeon)", "notes_on_the_results": {"notes": ["With 1,372 k-points on the coarse mesh in place of 864, the bulk and shear moduli are 62.8 and 34.0 GPa, and single strains' stiffnesses move by up to 1%."]}}, {"method": "HSE06+D3", "program": "our DFT code", "structure_from": "HSE06+D3", "calculation": "small strains in HSE06", "notes": ["Our DFT code strained the relaxed crystal in HSE06+D3. Its stresses are corrected for a coarse k-mesh by runs of r²SCAN+rVV10."], "caution": "Some of these results are doubtful; see the notes after them.", "values": {"bulk modulus": 71.7, "isotropic shear modulus": 38.1, "isotropic Young's modulus": 97.0, "isotropic Poisson's ratio": 0.275, "elastic constant C₁₁": 95.5, "elastic constant C₁₂": 59.8, "elastic constant C₁₃": 59.8, "elastic constant C₃₃": 95.5, "elastic constant C₄₄": 62.9, "elastic constant C₆₆": 62.9}, "vCPU_hours": 2.0, "longest_run": "Our DFT code, HSE06+D3 relaxation in a fixed cell for the elastic constants (2 atoms, 11×11×11 k-mesh, 1 step): 2.4 min on 16 vCPUs (AMD EPYC)", "notes_on_the_results": {"notes": ["With 1,372 k-points on the coarse mesh in place of 1,331, the bulk and shear moduli are 71.7 and 38.3 GPa, and single strains' stiffnesses move by up to 2%."]}}, {"method": "HSEsol", "program": "our DFT code", "structure_from": "HSEsol", "calculation": "small strains in a hybrid", "notes": ["Our DFT code strained the relaxed crystal in HSEsol. Its stresses are corrected for a coarse k-mesh by runs of r²SCAN."], "caution": "Some of these results are doubtful; see the notes after them.", "values": {"bulk modulus": 68.8, "isotropic shear modulus": 35.7, "isotropic Young's modulus": 91.3, "isotropic Poisson's ratio": 0.279, "elastic constant C₁₁": 92.3, "elastic constant C₁₂": 57.1, "elastic constant C₁₃": 57.1, "elastic constant C₃₃": 92.3, "elastic constant C₄₄": 57.1, "elastic constant C₆₆": 57.1}, "vCPU_hours": 2.0, "longest_run": "Our DFT code, HSEsol relaxation in a fixed cell for the elastic constants (2 atoms, 11×11×11 k-mesh, 1 step): 1.7 min on 16 vCPUs (AMD EPYC)", "notes_on_the_results": {"notes": ["With 1,372 k-points on the coarse mesh in place of 1,331, the bulk and shear moduli are 68.8 and 36.0 GPa, and single strains' stiffnesses move by up to 3%."]}}, {"method": "PBE0", "program": "our DFT code", "structure_from": "PBE0", "calculation": "small strains in a hybrid", "notes": ["Our DFT code strained the relaxed crystal in PBE0. Its stresses are corrected for a coarse k-mesh by runs of r²SCAN."], "caution": "Some of these results are doubtful; see the notes after them.", "values": {"bulk modulus": 64.5, "isotropic shear modulus": 35.5, "isotropic Young's modulus": 90.0, "isotropic Poisson's ratio": 0.267, "elastic constant C₁₁": 88.4, "elastic constant C₁₂": 52.5, "elastic constant C₁₃": 52.5, "elastic constant C₃₃": 88.4, "elastic constant C₄₄": 56.0, "elastic constant C₆₆": 56.0}, "vCPU_hours": 2.0, "longest_run": "Our DFT code, PBE0 single point for the elastic constants (2 atoms, 1,372 k-points): 2.5 min on 16 vCPUs (AMD EPYC)", "notes_on_the_results": {"notes": ["With 1,372 k-points on the coarse mesh in place of 864, the bulk and shear moduli are 64.4 and 35.7 GPa, and single strains' stiffnesses move by up to 3%."]}}, {"method": "r²SCAN0", "program": "our DFT code", "structure_from": "r²SCAN0", "calculation": "small strains in a hybrid", "notes": ["Our DFT code strained the relaxed crystal in r²SCAN0. Its stresses are corrected for a coarse k-mesh by runs of r²SCAN."], "caution": "Some of these results are doubtful; see the notes after them.", "values": {"bulk modulus": 68.3, "isotropic shear modulus": 39.8, "isotropic Young's modulus": 100.0, "isotropic Poisson's ratio": 0.256, "elastic constant C₁₁": 96.9, "elastic constant C₁₂": 54.0, "elastic constant C₁₃": 54.0, "elastic constant C₃₃": 96.9, "elastic constant C₄₄": 60.1, "elastic constant C₆₆": 60.1}, "vCPU_hours": 2.7, "longest_run": "Our DFT code, r²SCAN0 relaxation in a fixed cell for the elastic constants (2 atoms, 864 k-points, 1 step): 2.9 min on 16 vCPUs (AMD EPYC)", "notes_on_the_results": {"notes": ["With 1,372 k-points on the coarse mesh in place of 864, the bulk and shear moduli are 68.3 and 38.5 GPa, and single strains' stiffnesses move by up to 7%."]}}, {"method": "r²SCANh", "program": "our DFT code", "structure_from": "r²SCANh", "calculation": "small strains in a hybrid", "notes": ["Our DFT code strained the relaxed crystal in r²SCANh. Its stresses are corrected for a coarse k-mesh by runs of r²SCAN."], "caution": "Some of these results are doubtful; see the notes after them.", "values": {"bulk modulus": 67.3, "isotropic shear modulus": 35.6, "isotropic Young's modulus": 90.9, "isotropic Poisson's ratio": 0.275, "elastic constant C₁₁": 92.1, "elastic constant C₁₂": 54.9, "elastic constant C₁₃": 54.9, "elastic constant C₃₃": 92.1, "elastic constant C₄₄": 55.0, "elastic constant C₆₆": 55.0}, "vCPU_hours": 2.4, "longest_run": "Our DFT code, r²SCANh relaxation in a fixed cell for the elastic constants (2 atoms, 864 k-points, 1 step): 2.3 min on 16 vCPUs (AMD EPYC)", "notes_on_the_results": {"notes": ["With 1,372 k-points on the coarse mesh in place of 864, the bulk and shear moduli are 67.3 and 35.5 GPa, and single strains' stiffnesses move by up to 1%."]}}]}, "notes_on_the_results": {"notes_on_several_methods": [{"methods": ["B3LYP", "HSE06", "HSE06+D3", "HSEsol", "PBE0", "r²SCAN0", "r²SCANh"], "note": "r²SCAN has next to no gap there, so that correction is rough."}]}}